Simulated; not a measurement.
{"material": "amorphous Y₀.₆Ti₀.₄O₁.₇ on GaN", "family": "amorphous insulators on GaN and silicon carbide", "design": {"channel": "GaN", "host": "Y", "guest": "Ti", "share": 0.4, "nitrogen": 0}, "what": "one periodic stack of amorphous Y₀.₆Ti₀.₄O₁.₇ and GaN(0001), with two interfaces", "formula": "Ga120Ti16Y24H18N120O77", "method": "Quenched from the melt with the learned potential PET-MAD, and partly relaxed in r²SCAN with the channel's inner planes held. The barriers use this stack's line-up, HSE06 edges for the channel, and dielectric-dependent PBE0 edges for the vibrating glass. The channel is two mirrored halves, whose backs are capped with hydrogen and face each other across a gap.", "check_against_measurements": {"summary": "Barriers for holes were compared with 18 photoemission values from three groups, mostly of simple oxides on GaN. A change of insulator within one group's values was 0.63 eV off, against 1.03 eV for predicting no change, but among the metal oxides alone it was hardly better than predicting no change. Barriers for electrons failed the same check (1.6 eV off, no better than no change), and oxynitrides, the interface's own dipole and the other properties are unchecked.", "properties": {"barrier for holes": {"bar": "missed, with an error in a change of 0.63 eV, where 0.5 was allowed and predicting no change gives 1.03", "least_change_taken_as_resolved": "0.65 eV"}}, "failed": {"barrier for electrons": "an error in a change of 1.63 eV, against a bar of 0.50 and 1.60 for predicting no change"}}, "known_limit": "Against 12 measured cases on GaN and SiC, ten of this method's conduction edges were within about 0.8 eV, as often high as low. MgO's was about 3 eV too low, and that of an oxide of Al and Ti 1.5 eV too high. So a change in the barrier for electrons between insulators was no better than predicting none.", "caveats": ["By our own rule, a cell is partly crystallised if its cations' strongest Bragg peak is over half a perfect crystal's. Glassy ones have 0.15 to 0.4 of it, and some lie between.", "The hybrid's gaps of these glasses can miss those of real films by about 2 eV either way. Silica's is 9.9 eV against a measured 8.9 (Afanas'ev and Stesmans, 2000), and MgO's barriers on GaN are 2.3 eV for holes and 0.1 for electrons, against a measured 1.2 and 2.8 (Supardan and colleagues, 2019)."], "quench_ps": 13.8, "partly_crystallised": false, "strongest_bragg_peak_of_the_cations": 0.292, "barriers_ev": {"electrons": 1.082, "holes": 1.232}, "r2scan_gap_at_one_k_point_ev": 2.372, "largest_force_left_ev_angstrom": 0.096, "structure_from_learned_potential": {"lattice_angstrom": [[9.567, 5.524, 0.0], [-9.567, 5.524, 0.0], [0.0, 0.0, 45.847]], "sites_fractional": [["Ga", 0.0052, 0.5031, 0.6139], ["Ga", 0.1722, 0.8385, 0.6109], ["Ga", 0.9997, 0.0018, 0.6128], ["Ga", 0.1681, 0.3359, 0.6112], ["Ga", 0.3378, 0.674, 0.6096], ["Ga", 0.3387, 0.1713, 0.6107], ["Ga", 0.5029, 0.5057, 0.6097], ["Ga", 0.6713, 0.8364, 0.6129], ["Ga", 0.5069, 0.0062, 0.6114], ["Ga", 0.6672, 0.335, 0.611], ["Ga", 0.8338, 0.6658, 0.6136], ["Ga", 0.8363, 0.1743, 0.6136], ["N", 0.1681, 0.6701, 0.5978], ["N", 0.3381, 0.0043, 0.5977], ["N", 0.168, 0.1676, 0.5984], ["N", 0.335, 0.5049, 0.5977], ["N", 0.5062, 0.8384, 0.5977], ["N", 0.5025, 0.3385, 0.5967], ["N", 0.6716, 0.6709, 0.5979], ["N", 0.8359, 0.005, 0.5987], ["N", 0.6694, 0.1705, 0.5977], ["N", 0.8377, 0.5016, 0.5988], ["N", 0.0021, 0.8349, 0.5992], ["N", 0.0031, 0.3379, 0.5981], ["Ga", 0.1659, 0.6663, 0.5552], ["Ga", 0.3341, 0.0005, 0.5551], ["Ga", 0.1663, 0.1663, 0.5555], ["Ga", 0.3331, 0.5002, 0.5549], ["Ga", 0.5016, 0.8343, 0.5552], ["Ga", 0.5005, 0.3338, 0.5547], ["Ga", 0.6681, 0.6679, 0.5554], ["Ga", 0.8338, 0.001, 0.556], ["Ga", 0.6675, 0.1672, 0.5553], ["Ga", 0.8345, 0.5006, 0.556], ["Ga", 0.9998, 0.8333, 0.5559], ["Ga", 0.9997, 0.3339, 0.5557], ["N", 0.0, 0.5, 0.5414], ["N", 0.1667, 0.8333, 0.5414], ["N", 0.0, 0.0, 0.5414], ["N", 0.1667, 0.3333, 0.5414], ["N", 0.3333, 0.6667, 0.5414], ["N", 0.3333, 0.1667, 0.5414], ["N", 0.5, 0.5, 0.5414], ["N", 0.6667, 0.8333, 0.5414], ["N", 0.5, 0.0, 0.5414], ["N", 0.6667, 0.3333, 0.5414], ["N", 0.8333, 0.6667, 0.5414], ["N", 0.8333, 0.1667, 0.5414], ["Ga", 0.0, 0.5, 0.4987], ["Ga", 0.1667, 0.8333, 0.4987], ["Ga", 0.0, 0.0, 0.4987], ["Ga", 0.1667, 0.3333, 0.4987], ["Ga", 0.3333, 0.6667, 0.4987], ["Ga", 0.3333, 0.1667, 0.4987], ["Ga", 0.5, 0.5, 0.4987], ["Ga", 0.6667, 0.8333, 0.4987], ["Ga", 0.5, 0.0, 0.4987], ["Ga", 0.6667, 0.3333, 0.4987], ["Ga", 0.8333, 0.6667, 0.4987], ["Ga", 0.8333, 0.1667, 0.4987], ["N", 0.1667, 0.6667, 0.4847], ["N", 0.3333, 1.0, 0.4847], ["N", 0.1667, 0.1667, 0.4847], ["N", 0.3333, 0.5, 0.4847], ["N", 0.5, 0.8333, 0.4847], ["N", 0.5, 0.3333, 0.4847], ["N", 0.6667, 0.6667, 0.4847], ["N", 0.8333, 1.0, 0.4847], ["N", 0.6667, 0.1667, 0.4847], ["N", 0.8333, 0.5, 0.4847], ["N", 0.0, 0.8333, 0.4847], ["N", 1.0, 0.3333, 0.4847], ["Ga", 0.1667, 0.6667, 0.442], ["Ga", 0.3333, 1.0, 0.442], ["Ga", 0.1667, 0.1667, 0.442], ["Ga", 0.3333, 0.5, 0.442], ["Ga", 0.5, 0.8333, 0.442], ["Ga", 0.5, 0.3333, 0.442], ["Ga", 0.6667, 0.6667, 0.442], ["Ga", 0.8333, 1.0, 0.442], ["Ga", 0.6667, 0.1667, 0.442], ["Ga", 0.8333, 0.5, 0.442], ["Ga", 0.0, 0.8333, 0.442], ["Ga", 1.0, 0.3333, 0.442], ["N", 0.0, 0.5, 0.4281], ["N", 0.1667, 0.8333, 0.4281], ["N", 0.0, 0.0, 0.4281], ["N", 0.1667, 0.3333, 0.4281], ["N", 0.3333, 0.6667, 0.4281], ["N", 0.3333, 0.1667, 0.4281], ["N", 0.5, 0.5, 0.4281], ["N", 0.6667, 0.8333, 0.4281], ["N", 0.5, 0.0, 0.4281], ["N", 0.6667, 0.3333, 0.4281], ["N", 0.8333, 0.6667, 0.4281], ["N", 0.8333, 0.1667, 0.4281], ["Ga", 0.0, 0.5, 0.3854], ["Ga", 0.1667, 0.8333, 0.3854], ["Ga", 0.0, 0.0, 0.3854], ["Ga", 0.1667, 0.3333, 0.3854], ["Ga", 0.3333, 0.6667, 0.3854], ["Ga", 0.3333, 0.1667, 0.3854], ["Ga", 0.5, 0.5, 0.3854], ["Ga", 0.6667, 0.8333, 0.3854], ["Ga", 0.5, 0.0, 0.3854], ["Ga", 0.6667, 0.3333, 0.3854], ["Ga", 0.8333, 0.6667, 0.3854], ["Ga", 0.8333, 0.1667, 0.3854], ["N", 0.1667, 0.6667, 0.3714], ["N", 0.3333, 1.0, 0.3714], ["N", 0.1667, 0.1667, 0.3714], ["N", 0.3333, 0.5, 0.3714], ["N", 0.5, 0.8333, 0.3714], ["N", 0.5, 0.3333, 0.3714], ["N", 0.6667, 0.6667, 0.3714], ["N", 0.8333, 1.0, 0.3714], ["N", 0.6667, 0.1667, 0.3714], ["N", 0.8333, 0.5, 0.3714], ["N", 0.0, 0.8333, 0.3714], ["N", 1.0, 0.3333, 0.3714], ["H", 0.3333, 1.0, 0.3492], ["H", 0.1667, 0.1667, 0.3492], ["H", 0.3333, 0.5, 0.3492], ["H", 0.5, 0.8333, 0.3492], ["H", 0.6667, 0.6667, 0.3492], ["H", 0.6667, 0.1667, 0.3492], ["H", 0.8333, 0.5, 0.3492], ["H", 0.0, 0.8333, 0.3492], ["H", 1.0, 0.3333, 0.3492], ["Ga", 0.0078, 0.5017, 0.9985], ["Ga", 0.1683, 0.8364, 0.9987], ["Ga", 0.9984, 0.0011, 0.0001], ["Ga", 0.1708, 0.3364, 0.9976], ["Ga", 0.3375, 0.6691, 0.9985], ["Ga", 0.3345, 0.1697, 0.9988], ["Ga", 0.5024, 0.501, 0.9989], ["Ga", 0.6645, 0.8326, 0.0006], ["Ga", 0.504, 0.0045, 0.0045], ["Ga", 0.6697, 0.3361, 0.0002], ["Ga", 0.8352, 0.6714, 0.9997], ["Ga", 0.8317, 0.1658, 0.0038], ["N", 0.1713, 0.6699, 0.0133], ["N", 0.3326, 0.0036, 0.0138], ["N", 0.1664, 0.1688, 0.0129], ["N", 0.3351, 0.5013, 0.013], ["N", 0.4998, 0.8325, 0.0148], ["N", 0.5019, 0.3352, 0.0135], ["N", 0.6663, 0.6655, 0.014], ["N", 0.8309, 0.997, 0.0152], ["N", 0.6692, 0.1728, 0.0168], ["N", 0.8399, 0.5043, 0.0124], ["N", 0.0031, 0.8371, 0.0139], ["N", 0.0049, 0.3351, 0.0134], ["Ga", 0.1677, 0.6673, 0.0559], ["Ga", 0.332, 0.0005, 0.0565], ["Ga", 0.1666, 0.1673, 0.0559], ["Ga", 0.3336, 0.5003, 0.0559], ["Ga", 0.4996, 0.832, 0.057], ["Ga", 0.5002, 0.3336, 0.0561], ["Ga", 0.6664, 0.666, 0.0565], ["Ga", 0.833, 0.9988, 0.0572], ["Ga", 0.6672, 0.1681, 0.0581], ["Ga", 0.8348, 0.5007, 0.0558], ["Ga", 0.0008, 0.8339, 0.0563], ["Ga", 0.0021, 0.3347, 0.0563], ["N", 0.0, 0.5, 0.0706], ["N", 0.1667, 0.8333, 0.0706], ["N", 0.0, 0.0, 0.0706], ["N", 0.1667, 0.3333, 0.0706], ["N", 0.3333, 0.6667, 0.0706], ["N", 0.3333, 0.1667, 0.0706], ["N", 0.5, 0.5, 0.0706], ["N", 0.6667, 0.8333, 0.0706], ["N", 0.5, 0.0, 0.0706], ["N", 0.6667, 0.3333, 0.0706], ["N", 0.8333, 0.6667, 0.0706], ["N", 0.8333, 0.1667, 0.0706], ["Ga", 0.0, 0.5, 0.1133], ["Ga", 0.1667, 0.8333, 0.1133], ["Ga", 0.0, 0.0, 0.1133], ["Ga", 0.1667, 0.3333, 0.1133], ["Ga", 0.3333, 0.6667, 0.1133], ["Ga", 0.3333, 0.1667, 0.1133], ["Ga", 0.5, 0.5, 0.1133], ["Ga", 0.6667, 0.8333, 0.1133], ["Ga", 0.5, 0.0, 0.1133], ["Ga", 0.6667, 0.3333, 0.1133], ["Ga", 0.8333, 0.6667, 0.1133], ["Ga", 0.8333, 0.1667, 0.1133], ["N", 0.1667, 0.6667, 0.1273], ["N", 0.3333, 1.0, 0.1273], ["N", 0.1667, 0.1667, 0.1273], ["N", 0.3333, 0.5, 0.1273], ["N", 0.5, 0.8333, 0.1273], ["N", 0.5, 0.3333, 0.1273], ["N", 0.6667, 0.6667, 0.1273], ["N", 0.8333, 1.0, 0.1273], ["N", 0.6667, 0.1667, 0.1273], ["N", 0.8333, 0.5, 0.1273], ["N", 0.0, 0.8333, 0.1273], ["N", 1.0, 0.3333, 0.1273], ["Ga", 0.1667, 0.6667, 0.1699], ["Ga", 0.3333, 1.0, 0.1699], ["Ga", 0.1667, 0.1667, 0.1699], ["Ga", 0.3333, 0.5, 0.1699], ["Ga", 0.5, 0.8333, 0.1699], ["Ga", 0.5, 0.3333, 0.1699], ["Ga", 0.6667, 0.6667, 0.1699], ["Ga", 0.8333, 1.0, 0.1699], ["Ga", 0.6667, 0.1667, 0.1699], ["Ga", 0.8333, 0.5, 0.1699], ["Ga", 0.0, 0.8333, 0.1699], ["Ga", 1.0, 0.3333, 0.1699], ["N", 0.0, 0.5, 0.1839], ["N", 0.1667, 0.8333, 0.1839], ["N", 0.0, 0.0, 0.1839], ["N", 0.1667, 0.3333, 0.1839], ["N", 0.3333, 0.6667, 0.1839], ["N", 0.3333, 0.1667, 0.1839], ["N", 0.5, 0.5, 0.1839], ["N", 0.6667, 0.8333, 0.1839], ["N", 0.5, 0.0, 0.1839], ["N", 0.6667, 0.3333, 0.1839], ["N", 0.8333, 0.6667, 0.1839], ["N", 0.8333, 0.1667, 0.1839], ["Ga", 0.0, 0.5, 0.2266], ["Ga", 0.1667, 0.8333, 0.2266], ["Ga", 0.0, 0.0, 0.2266], ["Ga", 0.1667, 0.3333, 0.2266], ["Ga", 0.3333, 0.6667, 0.2266], ["Ga", 0.3333, 0.1667, 0.2266], ["Ga", 0.5, 0.5, 0.2266], ["Ga", 0.6667, 0.8333, 0.2266], ["Ga", 0.5, 0.0, 0.2266], ["Ga", 0.6667, 0.3333, 0.2266], ["Ga", 0.8333, 0.6667, 0.2266], ["Ga", 0.8333, 0.1667, 0.2266], ["N", 0.1667, 0.6667, 0.2406], ["N", 0.3333, 1.0, 0.2406], ["N", 0.1667, 0.1667, 0.2406], ["N", 0.3333, 0.5, 0.2406], ["N", 0.5, 0.8333, 0.2406], ["N", 0.5, 0.3333, 0.2406], ["N", 0.6667, 0.6667, 0.2406], ["N", 0.8333, 1.0, 0.2406], ["N", 0.6667, 0.1667, 0.2406], ["N", 0.8333, 0.5, 0.2406], ["N", 0.0, 0.8333, 0.2406], ["N", 1.0, 0.3333, 0.2406], ["H", 0.3333, 1.0, 0.2628], ["H", 0.1667, 0.1667, 0.2628], ["H", 0.3333, 0.5, 0.2628], ["H", 0.5, 0.8333, 0.2628], ["H", 0.6667, 0.6667, 0.2628], ["H", 0.6667, 0.1667, 0.2628], ["H", 0.8333, 0.5, 0.2628], ["H", 0.0, 0.8333, 0.2628], ["H", 1.0, 0.3333, 0.2628], ["O", 0.0697, 0.8961, 0.7603], ["Y", 0.3668, 0.8775, 0.9345], ["Y", 0.7585, 0.5036, 0.8124], ["O", 0.5101, 0.1952, 0.7385], ["Y", 0.9676, 0.1899, 0.9307], ["O", 0.0444, 0.5124, 0.958], ["O", 0.8184, 0.9762, 0.9133], ["Ti", 0.0655, 0.8653, 0.8053], ["O", 0.0239, 0.512, 0.6545], ["O", 0.9995, 0.9988, 0.6538], ["O", 0.2475, 0.7524, 0.7655], ["O", 0.0505, 0.1447, 0.7603], ["Ti", 0.8042, 0.9214, 0.8163], ["O", 0.183, 0.3501, 0.9556], ["Y", 0.4303, 0.4307, 0.8664], ["O", 0.1914, 0.0556, 0.8068], ["O", 0.524, 0.0143, 0.9653], ["Y", 0.474, 0.1405, 0.8755], ["O", 0.9519, 0.6522, 0.7874], ["O", 0.1789, 0.3434, 0.6514], ["O", 0.8909, 0.8021, 0.8224], ["O", 0.455, 0.9426, 0.8529], ["Y", 0.4378, 0.8578, 0.8051], ["Y", 0.9901, 0.6616, 0.9332], ["O", 0.4246, 0.247, 0.8404], ["O", 0.471, 0.7454, 0.7631], ["Y", 0.1821, 0.1792, 0.6771], ["Ti", 0.6486, 0.8083, 0.7487], ["O", 0.6484, 0.3392, 0.6511], ["O", 0.7111, 0.4595, 0.7603], ["O", 0.6244, 0.2734, 0.8004], ["Ti", 0.1201, 0.9928, 0.8992], ["O", 0.6691, 0.9718, 0.8074], ["O", 0.7946, 0.8595, 0.7741], ["O", 0.1961, 0.675, 0.9113], ["O", 0.2002, 0.8539, 0.6526], ["Y", 0.1688, 0.2491, 0.7984], ["O", 0.6451, 0.5452, 0.848], ["O", 0.9582, 0.6486, 0.7084], ["O", 0.8149, 0.331, 0.7201], ["O", 0.8402, 0.658, 0.6537], ["Ti", 0.6701, 0.1732, 0.9444], ["O", 0.0465, 0.9788, 0.864], ["O", 0.4963, 0.8029, 0.9071], ["O", 0.6695, 0.6902, 0.9107], ["O", 0.6654, 0.8956, 0.7147], ["O", 0.1721, 0.0244, 0.7116], ["Ti", 0.025, 0.0096, 0.7344], ["Ti", 0.1882, 0.5218, 0.9317], ["O", 0.0065, 0.153, 0.7071], ["Ti", 0.692, 0.2835, 0.7512], ["O", 0.132, 0.1669, 0.9024], ["O", 0.6394, 0.471, 0.6977], ["Ti", 0.0537, 0.1589, 0.8619], ["Y", 0.8333, 0.4609, 0.6808], ["O", 0.9019, 0.5857, 0.8887], ["O", 0.0731, 0.401, 0.9054], ["O", 0.089, 0.39, 0.7849], ["Y", 0.988, 0.2974, 0.7428], ["Y", 0.8183, 0.0241, 0.6786], ["O", 0.6548, 0.8032, 0.96], ["Ti", 0.3534, 0.8541, 0.6688], ["Ti", 0.5063, 0.362, 0.6691], ["O", 0.907, 0.4393, 0.8288], ["Y", 0.2599, 0.769, 0.8656], ["O", 0.7991, 0.2325, 0.9142], ["Ti", 0.5162, 0.6769, 0.929], ["Ti", 0.3594, 0.3434, 0.9364], ["O", 0.8307, 0.1843, 0.6528], ["Y", 0.1044, 0.5835, 0.8012], ["Y", 0.0093, 0.8165, 0.6784], ["O", 0.4008, 0.0222, 0.7879], ["O", 0.9114, 0.186, 0.8681], ["Y", 0.2007, 0.5105, 0.6772], ["O", 0.7328, 0.8692, 0.8531], ["O", 0.5418, 0.0693, 0.9127], ["O", 0.2053, 0.3095, 0.8467], ["O", 0.6867, 0.2066, 0.8592], ["O", 0.7921, 0.2114, 0.769], ["O", 0.6796, 0.8331, 0.653], ["Y", 0.8877, 0.3839, 0.8789], ["O", 0.9551, 0.0996, 0.8206], ["O", 0.3713, 0.334, 0.6998], ["Y", 0.6092, 0.6753, 0.6866], ["O", 0.3612, 0.5108, 0.9113], ["O", 0.3552, 0.6735, 0.9574], ["O", 0.5054, 0.5086, 0.6508], ["O", 0.1735, 0.833, 0.9586], ["O", 0.9631, 0.0017, 0.9604], ["O", 0.8856, 0.8599, 0.7131], ["Y", 0.6734, 0.0027, 0.8826], ["Y", 0.8663, 0.6825, 0.7461], ["O", 0.4059, 0.6402, 0.7044], ["O", 0.3274, 0.1981, 0.9589], ["O", 0.4351, 0.3085, 0.9021], ["O", 0.3366, 0.6974, 0.6506], ["O", 0.8455, 0.6994, 0.9601], ["O", 0.1568, 0.5147, 0.7257], ["O", 0.488, 0.4924, 0.9579], ["O", 0.2932, 0.6619, 0.8291], ["O", 0.6724, 0.322, 0.9601], ["O", 0.3574, 0.1955, 0.6508], ["Ti", 0.3158, 0.6849, 0.7345], ["O", 0.3261, 0.8369, 0.71], ["Y", 0.8148, 0.7309, 0.8719], ["Y", 0.7907, 0.2066, 0.8168], ["Y", 0.2945, 0.9653, 0.7451], ["O", 0.1481, 0.7941, 0.8277], ["O", 0.2641, 0.9564, 0.8945], ["O", 0.632, 0.6425, 0.7367], ["Y", 0.5001, 0.4022, 0.7388], ["Ti", 0.4266, 0.1909, 0.8031], ["O", 0.4974, 0.9931, 0.6523], ["Ti", 0.8231, 0.8507, 0.9396], ["O", 0.3871, 0.3093, 0.7813], ["O", 0.8128, 0.1579, 0.9645], ["O", 0.967, 0.8386, 0.9132]]}, "structure_after_r2scan": {"lattice_angstrom": [[9.567, 5.524, 0.0], [-9.567, 5.524, 0.0], [0.0, 0.0, 45.847]], "sites_fractional": [["Ga", 0.0027, 0.5004, 0.6136], ["Ga", 0.1703, 0.8359, 0.6109], ["Ga", 0.9974, 0.9985, 0.6129], ["Ga", 0.166, 0.3329, 0.6113], ["Ga", 0.3356, 0.6715, 0.6098], ["Ga", 0.3365, 0.1686, 0.6107], ["Ga", 0.5009, 0.5031, 0.61], ["Ga", 0.6691, 0.8335, 0.6131], ["Ga", 0.5045, 0.0032, 0.6119], ["Ga", 0.6646, 0.3324, 0.6109], ["Ga", 0.8316, 0.6625, 0.6135], ["Ga", 0.8344, 0.1713, 0.6136], ["N", 0.1665, 0.6679, 0.5978], ["N", 0.3367, 0.0019, 0.5978], ["N", 0.166, 0.1649, 0.5984], ["N", 0.3333, 0.5026, 0.5978], ["N", 0.5043, 0.8361, 0.598], ["N", 0.5002, 0.3363, 0.5968], ["N", 0.6695, 0.6683, 0.598], ["N", 0.8337, 0.0019, 0.5988], ["N", 0.667, 0.1677, 0.5979], ["N", 0.8353, 0.4986, 0.5986], ["N", 0.0003, 0.8323, 0.5991], ["N", 0.0012, 0.3352, 0.5981], ["Ga", 0.1657, 0.6661, 0.5552], ["Ga", 0.3341, 0.0003, 0.5552], ["Ga", 0.166, 0.166, 0.5556], ["Ga", 0.333, 0.5, 0.5551], ["Ga", 0.5014, 0.8342, 0.5554], ["Ga", 0.5003, 0.3337, 0.5547], ["Ga", 0.6678, 0.6676, 0.5555], ["Ga", 0.8334, 0.0006, 0.5561], ["Ga", 0.6671, 0.1667, 0.5555], ["Ga", 0.8341, 0.5001, 0.5559], ["Ga", 0.9996, 0.8331, 0.5559], ["Ga", 0.9995, 0.3335, 0.5557], ["N", 0.0, 0.5, 0.5414], ["N", 0.1667, 0.8333, 0.5414], ["N", 0.0, 0.0, 0.5414], ["N", 0.1667, 0.3333, 0.5414], ["N", 0.3333, 0.6667, 0.5414], ["N", 0.3333, 0.1667, 0.5414], ["N", 0.5, 0.5, 0.5414], ["N", 0.6667, 0.8333, 0.5414], ["N", 0.5, 0.0, 0.5414], ["N", 0.6667, 0.3333, 0.5414], ["N", 0.8333, 0.6667, 0.5414], ["N", 0.8333, 0.1667, 0.5414], ["Ga", 0.0, 0.5, 0.4987], ["Ga", 0.1667, 0.8333, 0.4987], ["Ga", 0.0, 0.0, 0.4987], ["Ga", 0.1667, 0.3333, 0.4987], ["Ga", 0.3333, 0.6667, 0.4987], ["Ga", 0.3333, 0.1667, 0.4987], ["Ga", 0.5, 0.5, 0.4987], ["Ga", 0.6667, 0.8333, 0.4987], ["Ga", 0.5, 0.0, 0.4987], ["Ga", 0.6667, 0.3333, 0.4987], ["Ga", 0.8333, 0.6667, 0.4987], ["Ga", 0.8333, 0.1667, 0.4987], ["N", 0.1667, 0.6667, 0.4847], ["N", 0.3333, 1.0, 0.4847], ["N", 0.1667, 0.1667, 0.4847], ["N", 0.3333, 0.5, 0.4847], ["N", 0.5, 0.8333, 0.4847], ["N", 0.5, 0.3333, 0.4847], ["N", 0.6667, 0.6667, 0.4847], ["N", 0.8333, 1.0, 0.4847], ["N", 0.6667, 0.1667, 0.4847], ["N", 0.8333, 0.5, 0.4847], ["N", 0.0, 0.8333, 0.4847], ["N", 1.0, 0.3333, 0.4847], ["Ga", 0.1667, 0.6667, 0.442], ["Ga", 0.3333, 1.0, 0.442], ["Ga", 0.1667, 0.1667, 0.442], ["Ga", 0.3333, 0.5, 0.442], ["Ga", 0.5, 0.8333, 0.442], ["Ga", 0.5, 0.3333, 0.442], ["Ga", 0.6667, 0.6667, 0.442], ["Ga", 0.8333, 1.0, 0.442], ["Ga", 0.6667, 0.1667, 0.442], ["Ga", 0.8333, 0.5, 0.442], ["Ga", 0.0, 0.8333, 0.442], ["Ga", 1.0, 0.3333, 0.442], ["N", 0.0, 0.5, 0.4281], ["N", 0.1667, 0.8333, 0.4281], ["N", 0.0, 0.0, 0.4281], ["N", 0.1667, 0.3333, 0.4281], ["N", 0.3333, 0.6667, 0.4281], ["N", 0.3333, 0.1667, 0.4281], ["N", 0.5, 0.5, 0.4281], ["N", 0.6667, 0.8333, 0.4281], ["N", 0.5, 0.0, 0.4281], ["N", 0.6667, 0.3333, 0.4281], ["N", 0.8333, 0.6667, 0.4281], ["N", 0.8333, 0.1667, 0.4281], ["Ga", 0.0, 0.5, 0.3854], ["Ga", 0.1667, 0.8333, 0.3854], ["Ga", 0.0, 0.0, 0.3854], ["Ga", 0.1667, 0.3333, 0.3854], ["Ga", 0.3333, 0.6667, 0.3854], ["Ga", 0.3333, 0.1667, 0.3854], ["Ga", 0.5, 0.5, 0.3854], ["Ga", 0.6667, 0.8333, 0.3854], ["Ga", 0.5, 0.0, 0.3854], ["Ga", 0.6667, 0.3333, 0.3854], ["Ga", 0.8333, 0.6667, 0.3854], ["Ga", 0.8333, 0.1667, 0.3854], ["N", 0.1667, 0.6667, 0.3714], ["N", 0.3333, 1.0, 0.3714], ["N", 0.1667, 0.1667, 0.3714], ["N", 0.3333, 0.5, 0.3714], ["N", 0.5, 0.8333, 0.3714], ["N", 0.5, 0.3333, 0.3714], ["N", 0.6667, 0.6667, 0.3714], ["N", 0.8333, 1.0, 0.3714], ["N", 0.6667, 0.1667, 0.3714], ["N", 0.8333, 0.5, 0.3714], ["N", 0.0, 0.8333, 0.3714], ["N", 1.0, 0.3333, 0.3714], ["H", 0.3333, 1.0, 0.3492], ["H", 0.1667, 0.1667, 0.3492], ["H", 0.3333, 0.5, 0.3492], ["H", 0.5, 0.8333, 0.3492], ["H", 0.6667, 0.6667, 0.3492], ["H", 0.6667, 0.1667, 0.3492], ["H", 0.8333, 0.5, 0.3492], ["H", 0.0, 0.8333, 0.3492], ["H", 1.0, 0.3333, 0.3492], ["Ga", 0.0051, 0.4988, 0.9986], ["Ga", 0.1648, 0.8328, 0.9987], ["Ga", 0.9952, 0.9978, 0.9999], ["Ga", 0.1677, 0.3329, 0.9978], ["Ga", 0.3341, 0.6656, 0.9986], ["Ga", 0.3317, 0.1669, 0.9991], ["Ga", 0.4995, 0.4983, 0.999], ["Ga", 0.6618, 0.8295, 0.0007], ["Ga", 0.5007, 0.0008, 0.0044], ["Ga", 0.6669, 0.3329, 0.9999], ["Ga", 0.8323, 0.6683, 0.9998], ["Ga", 0.8284, 0.1629, 0.0038], ["N", 0.1686, 0.6669, 0.0133], ["N", 0.3299, 0.0006, 0.0138], ["N", 0.1634, 0.1657, 0.013], ["N", 0.3323, 0.4982, 0.013], ["N", 0.4973, 0.8294, 0.0148], ["N", 0.4998, 0.3329, 0.0134], ["N", 0.6638, 0.6628, 0.0141], ["N", 0.8284, 0.9945, 0.0151], ["N", 0.6658, 0.1698, 0.0166], ["N", 0.837, 0.5011, 0.0123], ["N", 0.0001, 0.8342, 0.0139], ["N", 0.002, 0.332, 0.0134], ["Ga", 0.1674, 0.667, 0.0559], ["Ga", 0.3316, 0.0001, 0.0565], ["Ga", 0.1661, 0.1669, 0.0559], ["Ga", 0.3331, 0.4998, 0.0559], ["Ga", 0.4994, 0.8317, 0.057], ["Ga", 0.5, 0.3334, 0.0561], ["Ga", 0.6661, 0.6657, 0.0565], ["Ga", 0.8327, 0.9985, 0.0571], ["Ga", 0.6667, 0.1678, 0.058], ["Ga", 0.8343, 0.5002, 0.0558], ["Ga", 0.0004, 0.8336, 0.0563], ["Ga", 0.0016, 0.3343, 0.0563], ["N", 0.0, 0.5, 0.0706], ["N", 0.1667, 0.8333, 0.0706], ["N", 0.0, 0.0, 0.0706], ["N", 0.1667, 0.3333, 0.0706], ["N", 0.3333, 0.6667, 0.0706], ["N", 0.3333, 0.1667, 0.0706], ["N", 0.5, 0.5, 0.0706], ["N", 0.6667, 0.8333, 0.0706], ["N", 0.5, 0.0, 0.0706], ["N", 0.6667, 0.3333, 0.0706], ["N", 0.8333, 0.6667, 0.0706], ["N", 0.8333, 0.1667, 0.0706], ["Ga", 0.0, 0.5, 0.1133], ["Ga", 0.1667, 0.8333, 0.1133], ["Ga", 0.0, 0.0, 0.1133], ["Ga", 0.1667, 0.3333, 0.1133], ["Ga", 0.3333, 0.6667, 0.1133], ["Ga", 0.3333, 0.1667, 0.1133], ["Ga", 0.5, 0.5, 0.1133], ["Ga", 0.6667, 0.8333, 0.1133], ["Ga", 0.5, 0.0, 0.1133], ["Ga", 0.6667, 0.3333, 0.1133], ["Ga", 0.8333, 0.6667, 0.1133], ["Ga", 0.8333, 0.1667, 0.1133], ["N", 0.1667, 0.6667, 0.1273], ["N", 0.3333, 1.0, 0.1273], ["N", 0.1667, 0.1667, 0.1273], ["N", 0.3333, 0.5, 0.1273], ["N", 0.5, 0.8333, 0.1273], ["N", 0.5, 0.3333, 0.1273], ["N", 0.6667, 0.6667, 0.1273], ["N", 0.8333, 1.0, 0.1273], ["N", 0.6667, 0.1667, 0.1273], ["N", 0.8333, 0.5, 0.1273], ["N", 0.0, 0.8333, 0.1273], ["N", 1.0, 0.3333, 0.1273], ["Ga", 0.1667, 0.6667, 0.1699], ["Ga", 0.3333, 1.0, 0.1699], ["Ga", 0.1667, 0.1667, 0.1699], ["Ga", 0.3333, 0.5, 0.1699], ["Ga", 0.5, 0.8333, 0.1699], ["Ga", 0.5, 0.3333, 0.1699], ["Ga", 0.6667, 0.6667, 0.1699], ["Ga", 0.8333, 1.0, 0.1699], ["Ga", 0.6667, 0.1667, 0.1699], ["Ga", 0.8333, 0.5, 0.1699], ["Ga", 0.0, 0.8333, 0.1699], ["Ga", 1.0, 0.3333, 0.1699], ["N", 0.0, 0.5, 0.1839], ["N", 0.1667, 0.8333, 0.1839], ["N", 0.0, 0.0, 0.1839], ["N", 0.1667, 0.3333, 0.1839], ["N", 0.3333, 0.6667, 0.1839], ["N", 0.3333, 0.1667, 0.1839], ["N", 0.5, 0.5, 0.1839], ["N", 0.6667, 0.8333, 0.1839], ["N", 0.5, 0.0, 0.1839], ["N", 0.6667, 0.3333, 0.1839], ["N", 0.8333, 0.6667, 0.1839], ["N", 0.8333, 0.1667, 0.1839], ["Ga", 0.0, 0.5, 0.2266], ["Ga", 0.1667, 0.8333, 0.2266], ["Ga", 0.0, 0.0, 0.2266], ["Ga", 0.1667, 0.3333, 0.2266], ["Ga", 0.3333, 0.6667, 0.2266], ["Ga", 0.3333, 0.1667, 0.2266], ["Ga", 0.5, 0.5, 0.2266], ["Ga", 0.6667, 0.8333, 0.2266], ["Ga", 0.5, 0.0, 0.2266], ["Ga", 0.6667, 0.3333, 0.2266], ["Ga", 0.8333, 0.6667, 0.2266], ["Ga", 0.8333, 0.1667, 0.2266], ["N", 0.1667, 0.6667, 0.2406], ["N", 0.3333, 1.0, 0.2406], ["N", 0.1667, 0.1667, 0.2406], ["N", 0.3333, 0.5, 0.2406], ["N", 0.5, 0.8333, 0.2406], ["N", 0.5, 0.3333, 0.2406], ["N", 0.6667, 0.6667, 0.2406], ["N", 0.8333, 1.0, 0.2406], ["N", 0.6667, 0.1667, 0.2406], ["N", 0.8333, 0.5, 0.2406], ["N", 0.0, 0.8333, 0.2406], ["N", 1.0, 0.3333, 0.2406], ["H", 0.3333, 1.0, 0.2628], ["H", 0.1667, 0.1667, 0.2628], ["H", 0.3333, 0.5, 0.2628], ["H", 0.5, 0.8333, 0.2628], ["H", 0.6667, 0.6667, 0.2628], ["H", 0.6667, 0.1667, 0.2628], ["H", 0.8333, 0.5, 0.2628], ["H", 0.0, 0.8333, 0.2628], ["H", 1.0, 0.3333, 0.2628], ["O", 0.053, 0.879, 0.7592], ["Y", 0.3555, 0.8684, 0.9343], ["Y", 0.7467, 0.4921, 0.8128], ["O", 0.5003, 0.1832, 0.7386], ["Y", 0.9583, 0.1786, 0.9314], ["O", 0.0368, 0.5051, 0.9581], ["O", 0.8123, 0.9662, 0.9127], ["Ti", 0.0458, 0.8439, 0.805], ["O", 0.0179, 0.5059, 0.6541], ["O", 0.9942, 0.9916, 0.6538], ["O", 0.2333, 0.7385, 0.7657], ["O", 0.032, 0.1267, 0.7602], ["Ti", 0.7882, 0.9045, 0.8164], ["O", 0.1754, 0.3409, 0.9557], ["Y", 0.4114, 0.4143, 0.8659], ["O", 0.176, 0.0339, 0.8048], ["O", 0.5156, 0.005, 0.9652], ["Y", 0.4562, 0.1265, 0.8753], ["O", 0.9393, 0.6388, 0.787], ["O", 0.174, 0.3364, 0.6514], ["O", 0.8713, 0.7807, 0.8228], ["O", 0.4395, 0.9287, 0.853], ["Y", 0.4246, 0.8425, 0.8057], ["Y", 0.9816, 0.6521, 0.9331], ["O", 0.4031, 0.2295, 0.84], ["O", 0.4562, 0.7307, 0.7633], ["Y", 0.1754, 0.171, 0.6772], ["Ti", 0.6337, 0.7944, 0.7491], ["O", 0.6426, 0.3337, 0.6508], ["O", 0.6997, 0.4468, 0.76], ["O", 0.6107, 0.2628, 0.8012], ["Ti", 0.1035, 0.9803, 0.8981], ["O", 0.6556, 0.9584, 0.807], ["O", 0.7779, 0.8405, 0.7745], ["O", 0.1865, 0.6653, 0.9113], ["O", 0.1943, 0.8476, 0.6525], ["Y", 0.1555, 0.2302, 0.7981], ["O", 0.6283, 0.5281, 0.8484], ["O", 0.9479, 0.6384, 0.7083], ["O", 0.8039, 0.3164, 0.7194], ["O", 0.8351, 0.6503, 0.6533], ["Ti", 0.6593, 0.1623, 0.9444], ["O", 0.03, 0.9654, 0.8629], ["O", 0.4898, 0.7971, 0.908], ["O", 0.6595, 0.6807, 0.9115], ["O", 0.6564, 0.8869, 0.7154], ["O", 0.1627, 0.0136, 0.7114], ["Ti", 0.0136, 0.997, 0.7337], ["Ti", 0.1788, 0.5114, 0.9313], ["O", 0.9998, 0.1445, 0.7068], ["Ti", 0.6837, 0.2735, 0.7507], ["O", 0.114, 0.1536, 0.9011], ["O", 0.6324, 0.4614, 0.6978], ["Ti", 0.0349, 0.1449, 0.861], ["Y", 0.8261, 0.4517, 0.6807], ["O", 0.8892, 0.5723, 0.8889], ["O", 0.0574, 0.3891, 0.9058], ["O", 0.0924, 0.383, 0.7833], ["Y", 0.9798, 0.2867, 0.7428], ["Y", 0.8099, 0.016, 0.6791], ["O", 0.6483, 0.7967, 0.9603], ["Ti", 0.3463, 0.8474, 0.6692], ["Ti", 0.5002, 0.3551, 0.6692], ["O", 0.8942, 0.4244, 0.8287], ["Y", 0.2427, 0.7548, 0.8655], ["O", 0.7847, 0.2081, 0.9132], ["Ti", 0.5067, 0.6691, 0.9297], ["Ti", 0.3511, 0.3371, 0.937], ["O", 0.8266, 0.1766, 0.6528], ["Y", 0.0916, 0.5671, 0.8012], ["Y", 0.0025, 0.8078, 0.6784], ["O", 0.3929, 0.0087, 0.7879], ["O", 0.8932, 0.1763, 0.8651], ["Y", 0.1928, 0.5027, 0.6771], ["O", 0.7176, 0.8559, 0.8532], ["O", 0.526, 0.0614, 0.9128], ["O", 0.1883, 0.2941, 0.846], ["O", 0.6687, 0.1968, 0.8595], ["O", 0.789, 0.2122, 0.7701], ["O", 0.6741, 0.8265, 0.6532], ["Y", 0.8716, 0.3698, 0.879], ["O", 0.9416, 0.0803, 0.82], ["O", 0.364, 0.3271, 0.6996], ["Y", 0.6013, 0.6675, 0.687], ["O", 0.3491, 0.5027, 0.9116], ["O", 0.3467, 0.6662, 0.9576], ["O", 0.5009, 0.5027, 0.651], ["O", 0.1645, 0.8246, 0.9587], ["O", 0.9561, 0.9933, 0.9602], ["O", 0.8742, 0.8489, 0.712], ["Y", 0.661, 0.9933, 0.8837], ["Y", 0.8523, 0.6699, 0.7456], ["O", 0.396, 0.6315, 0.7046], ["O", 0.3239, 0.1935, 0.9593], ["O", 0.4181, 0.2964, 0.902], ["O", 0.3298, 0.6914, 0.6508], ["O", 0.8389, 0.6917, 0.9601], ["O", 0.1436, 0.5035, 0.7245], ["O", 0.4806, 0.4876, 0.9581], ["O", 0.2785, 0.648, 0.8293], ["O", 0.6665, 0.3143, 0.9597], ["O", 0.3515, 0.1894, 0.6508], ["Ti", 0.3021, 0.6723, 0.7345], ["O", 0.3131, 0.8255, 0.7102], ["Y", 0.7971, 0.7142, 0.8724], ["Y", 0.7709, 0.19, 0.8179], ["Y", 0.2798, 0.9513, 0.746], ["O", 0.1291, 0.7754, 0.828], ["O", 0.2472, 0.943, 0.894], ["O", 0.6199, 0.6302, 0.7364], ["Y", 0.4889, 0.3891, 0.7389], ["Ti", 0.4148, 0.1766, 0.8029], ["O", 0.4914, 0.9862, 0.6527], ["Ti", 0.8148, 0.8407, 0.9395], ["O", 0.373, 0.2921, 0.7805], ["O", 0.8048, 0.1517, 0.9647], ["O", 0.9536, 0.8248, 0.9125]]}, "definitions": "The barrier for holes is the channel's valence edge less the insulator's, and that for electrons is the insulator's conduction edge less the channel's. By our own rule, the glass's valence edge passes over one filled level for every 20 anions, which in oxides usually puts it 0.2 to 0.7 eV under the highest, and with nitrogen can put it further. Its conduction edge passes over up to as many empty levels that are spread over fewer than ten atoms.", "run_times": ["r²SCAN and HSE06 on the channel's crystal (4 atoms): 11 s on 16 vCPUs (Intel Xeon).", "melt, quench and vibrations of the glass with PET-MAD, 6 runs (100 atoms): 2,021 to 2,573 s each on 4 vCPUs (AMD EPYC).", "r²SCAN relaxation of the glass in the DFT code, 6 runs (100 atoms): 117 to 569 s each on 16 vCPUs (AMD EPYC, Intel Xeon).", "levels of the glass in the DFT code, once with HSE06 and twice with dielectric-dependent PBE0, 6 runs (100 atoms): 233 to 410 s each on 16 vCPUs (AMD EPYC, Intel Xeon).", "melt and quench of the insulator on the channel with PET-MAD, 10 runs (285 atoms): 504 to 1,901 s each on 16 vCPUs (AMD EPYC, Intel Xeon).", "r²SCAN relaxation of the stack in the DFT code, 10 runs (375 atoms): 374 to 1,716 s each on 16 vCPUs (Intel Xeon)."]}